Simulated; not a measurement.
{"fragment": "SiH2I", "formula": "SiH2I", "covered_by": "PF3*, 2 in the cell, or 1.7 a nm²", "face": "NiSi₂(111)", "about": "Part of a network of reactions for the thermal atomic layer deposition of NiSi2 on itself. The slab was cut from the crystal at rev-vdW-DF2's lattice (a = 5.437 Å), and is 10.9 Å thick, with its lowest 50% of atoms held and Si outermost. In rev-vdW-DF2 it had the lowest surface energy of 18 endings of 9 low-index faces that aren't polar, each in its smallest cell, at chemical potentials midway between those of the film's equilibria with its two neighbouring solids. In rev-vdW-DF2's tests of this slab with Cl, CO and an adatom, a finer k-mesh than the energies' moved an energy of adsorption by up to 0.02 eV (2.5%), a wider cell (where the site was the same) by 0.009 eV (1.1%), and more held layers by 0.01 eV (1.2%), where the percentages are of those energies' mean size.", "method": "Plane-wave PAW DFT in our DFT code. rev-vdW-DF2 made the structures and vibrations, from starts that learned potentials proposed, and r²SCAN+rVV10, optB88-vdW and RPBE are single points on those structures. optB88-vdW is close kin to rev-vdW-DF2, so their agreement shows little. RPBE has no dispersion, so it binds large fragments too weakly, to the slab and to each other. A star marks what is adsorbed. Energies are electronic, with no zero-point energy unless they say so. PET-MAD ran with D3 dispersion. The slab is Ni36Si72, with its lowest 54 atoms held, in a cell of 1.15 nm² by 27.5 Å, with a dipole correction. Its k-mesh is 2×2 shifted for structures and 3×3 shifted for energies, which are extrapolated from a Gaussian smearing of 0.2 eV. Each energy had a search for lower electronic states. rev-vdW-DF2's also tested for a magnet, and the other methods have spin only where it found one. In a bond or a structure the slab's atoms are marked (s) and the layer's (l), and z is from the slab's highest atom under the layer alone. Atoms count as bonded within 1.22 times the sum of their covalent radii plus 0.1 Å, and hollows of different stacking aren't told apart. Wavenumbers are with the slab held still, so by the reduced mass the stretch of a bond to one of its atoms is too low, by up to about half where that atom is much the lighter. The layer is held still too, so the stretch of a heavy atom's bond to one of its light atoms can be several times too low. The layer's copies are spectators, and whatever the equation names is added to them. Every structure has that same count, which stay whole on the slab but are arranged anew, and its energy is taken against the layer alone, as its own search arranged it, which needn't be the lowest way. What is added can squeeze the spectators into the rest of a small cell, which can cost more than on a wide face at this coverage. Only a metal atom that is added, bare or in a complex, may bond to spectators, and not if one of its ligands is their like. Any other bond to one counts as another species, and so as another step. Whether such a layer would form, or last at a process's temperature, isn't tested here.", "the_layer_alone_in_rev-vdW-DF2": {"copies_by_their_bonds": {"P to 1 Si": 2}}, "known_errors": ["Against 9 binding energies of H, O and small molecules on Ru, Rh and Ir, derived from measurements, the mean absolute error was 0.33 eV (29% of the mean size) in rev-vdW-DF2, 0.49 (43%) in r²SCAN+rVV10, 0.33 (29%) in optB88-vdW and 0.29 (25%) in RPBE. In rev-vdW-DF2, all of them were too strong. RPBE's error is mostly that of NH₃ and two alkanes, which it binds too weakly or not at all. In rev-vdW-DF2, 7 differences between them of over 0.2 eV (0.61 on average) were 25% off, and 100% had the right sign. So rev-vdW-DF2 missed our pass mark (0.2 eV and 25%, with differences under 50% off and 85% right in sign). Trends between faces are barely tested. No measured case had a halogen, a precursor or a large ligand, or was on Mo or a compound.", "That check is of clean faces. Among spectators only two values were checked, water's binding among O on Ru and CO's barrier to burning among O on Rh (with 0.44 of a layer, against the measured 0.5), and the mean absolute error was 0.18 eV (20% of the mean size) in rev-vdW-DF2, 0.33 (37%) in r²SCAN+rVV10, 0.18 (21%) in optB88-vdW and 0.27 (30%) in RPBE. These are too few for a pass.", "A lower arrangement may exist. A fragment that is no step's reactant has seldom had such a start.", "Of 161 random states and tops on covered faces, a search twice as long from another seed found one lower by over 0.1 eV for 29 (18%), by 1.12 eV at most, and only a higher one for 25. It found one for 1 of the 2 that had none.", "In 14 random cases with no spin in the narrower cells, VASP's r²SCAN+rVV10 gave the saddles' heights over their two ends within 0.008 eV of this program's on average (1.0% of their mean size), and 0.04 eV at worst."], "search": "The learned potential PET-MAD relaxed 65 starts, and then 32 changes to the lowest. Some were set aside, as it broke up (5 starts). Another learned potential relaxed the lowest again. DFT relaxed 5 of the proposed structures.", "reaction": "SiH4(g) + HI(g) → SiH2I* + 1.5 H2(g)", "its_energy_eV": {"covered": {"rev-vdW-DF2": -1.69, "r²SCAN+rVV10": -1.79, "optB88-vdW": -1.79, "RPBE": -1.03, "range": "0.76 eV, 48% of their mean size (0.10 eV without RPBE)", "signs": "agree"}, "clean": {"rev-vdW-DF2": -1.57, "r²SCAN+rVV10": -1.69, "optB88-vdW": -1.63, "RPBE": -0.93}}, "rise_from_the_clean_face_eV": {"rev-vdW-DF2": -0.13, "r²SCAN+rVV10": -0.1, "optB88-vdW": -0.17, "RPBE": -0.11, "range": "0.07 eV, 55% of their mean size (0.07 eV without RPBE)", "signs": "agree"}, "in_rev-vdW-DF2": {"bonded": "Si to 1 Si", "bonded_on_the_clean_face": "Si to 1 Si", "bonds_to_the_slab_Å": {"Si1–Si(s)": [2.33]}, "own_bonds_Å": {"Si1–H2": 1.5, "Si1–H3": 1.5, "Si1–I4": 2.5}, "bader_charge_e": -0.08, "bader_charges_e": {"Si1": 1.7, "H2": -0.63, "H3": -0.63, "I4": -0.52}, "work_function_eV": {"the_layer_alone": 4.33, "with_it": 4.53}, "wavenumbers_cm-1": "13 24 57 66 271 333 408 595 682 867 2109 2133", "to_the_nearest_spectators_Å": ["I4–F(l) 4.03", "I4–F(l) 4.60"], "structure_Å": "Si1 0.00 0.00 2.26; H2 -1.22 -0.71 2.76; H3 0.01 1.41 2.76; I4 1.97 -1.14 3.29; Si(s) 0.16 -0.09 -0.06; F(l) 5.89 -2.01 2.97; F(l) 0.16 -5.36 3.03"}, "doubts": ["Some of these results are doubtful; see the notes after them."], "notes_on_the_results": {"doubts": ["In rev-vdW-DF2 2 of 5 starts of SiH2I* didn't stay as they were. The lowest of those bonded to a spectator, or changed or pushed off one, 0.38 eV below the given state, which may be short-lived."]}, "run_times": ["a search for a fragment's layers with the learned potential PET-MAD (144 atoms): 3,262 s on 16 vCPUs (AMD EPYC).", "anneals by molecular dynamics, and relaxations with a learned potential, and not DFT (116 atoms): 118 s on one shared H100.", "relaxations with a learned potential, and not DFT, 2 runs (116 to 120 atoms): 1 to 2 s each on one shared H100.", "rev-vdW-DF2 relaxation of a slab in our DFT code, 9 runs (116 to 120 atoms): 98 to 575 s each on 16 vCPUs (AMD EPYC, Intel Xeon).", "rev-vdW-DF2 single point on a slab in our DFT code, with a search for lower electronic states, 3 runs (116 to 120 atoms): 38 to 476 s each on 16 vCPUs (AMD EPYC).", "a search for a fragment's poses with the learned potential PET-MAD (112 atoms): 158 s on 16 vCPUs (AMD EPYC).", "a search for a fragment's poses among spectators with the learned potential PET-MAD (120 atoms): 418 s on 16 vCPUs (AMD EPYC).", "r²SCAN+rVV10 single point on a slab in our DFT code, with a search for lower electronic states, 2 runs (116 to 120 atoms): 184 to 237 s each on 16 vCPUs (AMD EPYC).", "optB88-vdW single point on a slab in our DFT code, with a search for lower electronic states, 2 runs (116 to 120 atoms): 80 to 235 s each on 16 vCPUs (AMD EPYC, Intel Xeon).", "RPBE single point on a slab in our DFT code, with a search for lower electronic states, 2 runs (116 to 120 atoms): 62 to 188 s each on 16 vCPUs (AMD EPYC, Intel Xeon).", "rev-vdW-DF2 force constants of an adsorbate by finite differences in our DFT code (120 atoms): 815 s on 16 vCPUs (Intel Xeon)."]}